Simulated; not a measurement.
{"formula": "VTc", "space_group": "Pm-3m", "property": "surface energy and work function", "of": {"face": "(1 1 1)", "termination": "half a plane of Tc, with V at 0.87 Å beneath it as cut"}, "method": {"name": "r²SCAN on a slab", "program": "dft", "known_error": "In our r²SCAN tests, work functions were 0.2 eV too low on average and up to 0.7 (37 faces of 16 crystals), and five elements' mean surface energies within 21% of measurement; compounds' are untested."}, "notes": ["The surface stress is rough: in our test on one face of a metal, it went from 0.8 to 1.9 N/m with the mesh and the thickness.", "The cut leaves half of one plane on each side, and a face that ends in a whole plane can have very different values.", "The cut breaks 38.3 V–Tc (2.60 Å), 19.2 Tc–Tc (3.01 Å) and 19.2 V–V (3.01 Å) bonds per nm², for the two new faces together.", "The slab is bare and stoichiometric. A learned potential (PET-OMat) chose its cut and starting positions, from which r²SCAN relaxed it. A reconstruction may have been missed, and no other thickness was tried."], "values": {"surface_energy_J_per_m2": 3.49, "work_function_eV": 3.96, "tensile_surface_stress_averaged_over_directions_N_per_m": 2.1, "outer_atoms_move_out_from_slab_middle_A": {"Tc": -0.28}}, "structure": {"cell": {"a": 3.006}, "sites": [["V", "1a", 0, 0, 0], ["Tc", "1b", 0.5, 0.5, 0.5]], "relaxed_in": "r²SCAN", "starting_structure": "a measured one from the Crystallography Open Database", "slab": {"atoms": 36, "thickness_A": 15.6, "surface_cell": {"a": 4.25, "b": 7.36, "gamma": 90.0}}}, "ground_state": {"method": "r²SCAN", "program": "dft", "energy_above_hull_meV_per_atom": 0, "magnetic_order": "none"}, "notes_on_the_results": {"notes": ["Another cut of this face gives 3.48 J/m², as the mean of its two sides."]}, "run_times": {"this_property": ["The learned potential PET-OMat, first guess at the structure, which DFT may not use (2 atoms): 15 s on 4 vCPUs (Intel Xeon).", "The learned potential PET-OMat, screening and relaxations of candidate slabs, 3 runs (at most 112 atoms): from 14 s to 39 s (both of those: 1 face) on 16 vCPUs, summing to 78 s.", "r²SCAN relaxation in a fixed cell (14 atoms, 108 k-points, cell with vacuum, 4 steps): 64 s on 4 vCPUs (Intel Xeon Platinum 8259CL).", "r²SCAN single point, 3 runs: from 9 s (2 atoms, 7,128 k-points) to 55 s (14 atoms, 234 k-points, cell with vacuum) on 4 vCPUs (AMD EPYC), summing to 86 s.", "r²SCAN relaxation in a fixed cell (10 atoms, 144 k-points, cell with vacuum, 4 steps): 48 s on 4 vCPUs (Intel Xeon).", "r²SCAN relaxation in a fixed cell, 2 runs (cell with vacuum): 14 s (18 atoms, 81 k-points, 5 steps) and 47 s (36 atoms, 45 k-points, 7 steps) on 16 vCPUs (Intel Xeon).", "r²SCAN single point, 3 runs: from 41 s (2 atoms, 6,422 k-points) to 1.9 min (4 atoms, 3,952 k-points) on 4 vCPUs (Intel Xeon), summing to 3.7 min.", "r²SCAN single point, 2 runs (cell with vacuum): 43 s (18 atoms, 169 k-points) and 93 s (36 atoms, 104 k-points) on 16 vCPUs (Intel Xeon).", "Together these used 1.7 vCPU-hours.", "These runs were for 4 cuts of its faces together."]}}